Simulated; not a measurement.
{"formula": "Dy3PbC", "space_group": "Pm-3m", "property": "plasma frequency and Fermi velocity", "method": {"name": "r²SCAN", "program": "Our DFT code and BoltzTraP2 26.3.1", "known_error": "In our tests on 28 metals, its plasma frequencies missed the measured ones by 13% in the median and were mostly too high, most of all in the magnets Fe and FeSn, at 1.7 and 2.6 times the measured."}, "notes": ["BoltzTraP2 interpolated the bands from 85 irreducible k-points. The sums over the Fermi surface are at 300 K, without spin–orbit coupling. The plasma frequency is Drude's, unscreened. All electrons are taken to have one mean free path λ, which isn't calculated. Correlations that make electrons heavier are left out.", "The remaining notes are on the crystal's structure and ground state.", "Dy is calculated as trivalent, with its 4f electrons held in the core, so their moment and levels are left out. Its PAW file is pslibrary's, regenerated with an added f projector that was set by agreement with VASP.", "The ground state's values with spin–orbit coupling are our DFT code's without it, plus the changes that VASP finds in r²SCAN, since our DFT code can't add it with our PAW files that hold 4f electrons in the core."], "structure": {"cell": {"a": 4.891}, "sites": [["Dy", "3c", 0, 0.5, 0.5], ["Pb", "1a", 0, 0, 0], ["C", "1b", 0.5, 0.5, 0.5]], "relaxed_in": "r²SCAN", "starting_structure": "a calculated one from the Materials Project"}, "values": {"plasma_frequency_eV": 3.37, "rms_fermi_velocity_1e5_m_per_s": 4.99, "resistivity_times_mean_free_path_1e-16_ohm_m2": 21.7}, "ground_state": {"method": "r²SCAN", "program": "our DFT code", "energy_above_hull_meV_per_atom": 0, "magnetic_order_without_4f_moments": "none"}, "notes_on_the_results": {"notes": ["On their own k-mesh, these sums have 0.41 states per eV and atom at the Fermi level."]}, "run_times": {"this_property": ["Our DFT code, r²SCAN single point with band energies, 3 runs (5 atoms, 500 k-points): from 8 s (bands at 40 k-points) to 17 s (bands at 320 k-points) on 4 vCPUs (AMD EPYC), summing to 36 s.", "BoltzTraP2, band interpolation and Boltzmann transport, 2 runs (5 atoms, 5 bands): 4 s (40 irreducible k-points) and 5 s (85 irreducible k-points) on 4 vCPUs (AMD EPYC).", "Together these used 3.0 vCPU-minutes."]}}